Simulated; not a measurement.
{"series": "Capture at the (+2/+1) level of Zr_In in bixbyite In₂O₃, alone and with a neighbouring defect", "what_changes": "the neighbour", "about": "These values are gathered from the members' own records, and the series may have further members that aren't given here. A pair of members is compared in the methods that have both. The methods disagree on it if two put it in opposite orders, each by more than any stated margin, and it's otherwise too close to tell if one is within that margin. Signs are counted likewise. A percentage is null where the mean size is within the margin. Agreement between methods doesn't show that they're right.", "quantities": [{"quantity": "the level above the valence band, in eV", "methods_and_checks": ["DFT, in supercells of 120 to 224 sites, with the screened hybrid HSE06, r²SCAN with 1/ε∞ of exact exchange (DD-r²SCAN), the middle-range hybrid HISS and plain r²SCAN. Each has its own band edges and its own curves, along the line between the two charges' minima. A small v is a vacancy. HSE06's levels passed their lab check, missing 55 measured ones, mostly in Si, Ge and GaN, by 0.13 eV on average (10% of the gap), while HISS's and r²SCAN's failed it. HSE06's differences within a host missed by 0.14 eV, nearly their own mean size, its only three in oxides were about 0.4 eV too shallow, and no gate oxide or silicon nitride was checked."], "members": [{"member": "Zr_In–v_In", "note": "It lies on site 2 of In's 2 kinds (6 O at a mean 2.19 Å in the crystal) and site 2 of In's 2 kinds (6 O at a mean 2.19 Å in the crystal). Its own record has further notes. The search for starts, in HSE06 or r²SCAN, met a state well under its own lowest Zr_In–v_In(+2), at this charge or another, in which the host had rearranged further or another defect had formed. That state wasn't taken as a start.", "HSE06": 0.53, "DD-r²SCAN": 1.11, "HISS": 1.08}, {"member": "Zr_In–v_O", "note": "It lies on site 2 of In's 2 kinds (6 O at a mean 2.19 Å in the crystal). Its own record has further notes.", "HSE06": 2.37, "DD-r²SCAN": 2.92, "HISS": 2.99, "r²SCAN": 1.6}, {"member": "Zr_In–O_i", "note": "It lies on site 2 of In's 2 kinds (6 O at a mean 2.19 Å in the crystal). Its own record has further notes. It's outside the gap in r²SCAN.", "HSE06": 0.31, "HISS": 0.7, "r²SCAN": -0.31}, {"member": "Zn_In–Zr_In", "note": "It lies on site 2 of In's 2 kinds (6 O at a mean 2.19 Å in the crystal) and site 2 of In's 2 kinds (6 O at a mean 2.19 Å in the crystal). Its own record has further notes. It's outside the gap in r²SCAN.", "DD-r²SCAN": 0.71, "HISS": 0.67}]}, {"quantity": "the mean of the two charges' relaxation energies, in eV", "methods_and_checks": ["DFT, in supercells of 120 to 224 sites, with the screened hybrid HSE06, r²SCAN with 1/ε∞ of exact exchange (DD-r²SCAN), the middle-range hybrid HISS and plain r²SCAN. Each has its own band edges and its own curves, along the line between the two charges' minima. A small v is a vacancy. These missed their lab check: 20 in HSE06, mostly in GaN, were too large by 0.17 eV on average (53% of their mean), as an offset and not a factor, though changes within a host were good to 28%."], "members": [{"member": "Zr_In–v_In", "note": "It lies on site 2 of In's 2 kinds (6 O at a mean 2.19 Å in the crystal) and site 2 of In's 2 kinds (6 O at a mean 2.19 Å in the crystal). Its own record has further notes.", "HSE06": 0.98, "DD-r²SCAN": 1.13, "HISS": 1.23}, {"member": "Zr_In–v_O", "note": "It lies on site 2 of In's 2 kinds (6 O at a mean 2.19 Å in the crystal). Its own record has further notes. HSE06's, DD-r²SCAN's, HISS's and r²SCAN's rest on an extended curve.", "HSE06": 0.69, "HISS": 0.84}, {"member": "Zr_In–O_i", "note": "It lies on site 2 of In's 2 kinds (6 O at a mean 2.19 Å in the crystal). Its own record has further notes. HSE06's, DD-r²SCAN's, HISS's and r²SCAN's rest on an extended curve.", "HSE06": 1.26, "DD-r²SCAN": 1.38, "HISS": 1.53}, {"member": "Zn_In–Zr_In", "note": "It lies on site 2 of In's 2 kinds (6 O at a mean 2.19 Å in the crystal) and site 2 of In's 2 kinds (6 O at a mean 2.19 Å in the crystal). Its own record has further notes. HSE06's rests on an extended curve.", "DD-r²SCAN": 1.07, "HISS": 1.22}]}, {"quantity": "the classical barrier to capturing an electron, in eV, where the level is in the gap and the curves give one under 2.5", "methods_and_checks": ["DFT, in supercells of 120 to 224 sites, with the screened hybrid HSE06, r²SCAN with 1/ε∞ of exact exchange (DD-r²SCAN), the middle-range hybrid HISS and plain r²SCAN. Each has its own band edges and its own curves, along the line between the two charges' minima. A small v is a vacancy. These missed their lab check: half of 16 in HSE06 were 0.12 to 2.3 eV where the measured activation energy is under 0.09, so a high one doesn't show that the real capture is slow."], "members": [{"member": "Zr_In–v_In", "note": "It lies on site 2 of In's 2 kinds (6 O at a mean 2.19 Å in the crystal) and site 2 of In's 2 kinds (6 O at a mean 2.19 Å in the crystal). Its own record has further notes. HSE06's rests on an extended curve."}, {"member": "Zr_In–v_O", "note": "It lies on site 2 of In's 2 kinds (6 O at a mean 2.19 Å in the crystal). Its own record has further notes. HSE06's, DD-r²SCAN's, HISS's and r²SCAN's rest on an extended curve.", "HSE06": 0.05, "DD-r²SCAN": 0.0, "HISS": 0.01, "r²SCAN": 0.08}, {"member": "Zr_In–O_i", "note": "It lies on site 2 of In's 2 kinds (6 O at a mean 2.19 Å in the crystal). Its own record has further notes."}, {"member": "Zn_In–Zr_In", "note": "It lies on site 2 of In's 2 kinds (6 O at a mean 2.19 Å in the crystal) and site 2 of In's 2 kinds (6 O at a mean 2.19 Å in the crystal). Its own record has further notes. HSE06's, DD-r²SCAN's and HISS's rest on an extended curve."}]}, {"quantity": "the classical barrier to capturing a hole, in eV, where the level is in the gap and the curves give one under 2.5", "methods_and_checks": ["DFT, in supercells of 120 to 224 sites, with the screened hybrid HSE06, r²SCAN with 1/ε∞ of exact exchange (DD-r²SCAN), the middle-range hybrid HISS and plain r²SCAN. Each has its own band edges and its own curves, along the line between the two charges' minima. A small v is a vacancy. These missed their lab check: half of 16 in HSE06 were 0.12 to 2.3 eV where the measured activation energy is under 0.09, so a high one doesn't show that the real capture is slow."], "members": [{"member": "Zr_In–v_In", "note": "It lies on site 2 of In's 2 kinds (6 O at a mean 2.19 Å in the crystal) and site 2 of In's 2 kinds (6 O at a mean 2.19 Å in the crystal). Its own record has further notes. HSE06's rests on an extended curve.", "HSE06": 0.05, "DD-r²SCAN": 0.0, "HISS": 0.0}, {"member": "Zr_In–v_O", "note": "It lies on site 2 of In's 2 kinds (6 O at a mean 2.19 Å in the crystal). Its own record has further notes."}, {"member": "Zr_In–O_i", "note": "It lies on site 2 of In's 2 kinds (6 O at a mean 2.19 Å in the crystal). Its own record has further notes. DD-r²SCAN's rests on an extended curve.", "DD-r²SCAN": 0.07}, {"member": "Zn_In–Zr_In", "note": "It lies on site 2 of In's 2 kinds (6 O at a mean 2.19 Å in the crystal) and site 2 of In's 2 kinds (6 O at a mean 2.19 Å in the crystal). Its own record has further notes. DD-r²SCAN's and HISS's rest on an extended curve.", "DD-r²SCAN": 0.02, "HISS": 0.07}]}]}